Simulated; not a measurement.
{"formula": "KPbCrCl6", "space_group": "P312", "property": "band gap", "method": {"name": "HSE06, without phonons or spin–orbit coupling, but for the values that name the coupling", "program": "dft", "known_error": "In our tests on 44 magnetic insulators of 3d metals, HSE06 missed the measured gap, mostly an edge of absorption, by 0.7 eV on average, and was usually too wide."}, "notes": ["Whether the gap is direct is judged in the zone of the magnetic cell, which is twice as large as the crystal's primitive cell and folds its bands.", "Excitations within a partly filled d shell can absorb light far below this gap.", "That is with the moments along c, and is only an estimate, since a magnet's band edges may be other states in the two methods.", "The remaining notes are on the crystal's structure and ground state.", "r²SCAN+U+rVV10 can choose the wrong magnetic order, or give one to a crystal that really has none."], "values": {"band_gap_eV": 3.39, "gap_type": "indirect", "least_direct_gap_eV": 3.43, "band_gap_with_spin_orbit_eV": 3.36, "sizes_of_the_largest_moments_within_atomic_spheres_μB": {"Cr": 2.77}}, "structure": {"cell": {"a": 6.927, "c": 6.296}, "sites": [["K", "1a", 0, 0, 0], ["Pb", "1d", "1/3", "2/3", 0.5], ["Cr", "1f", "2/3", "1/3", 0.5], ["Cl", "6l", 0.3922, 0.0551, 0.7215]], "relaxed_in": "r²SCAN+U+rVV10 (U = 1 eV on Cr)", "starting_structure": "a calculated one from the Alexandria database"}, "ground_state": {"method": "r²SCAN+U+rVV10", "program": "dft", "energy_above_hull_meV_per_atom": 58, "band_gap_eV": 2.44, "band_gap_with_spin_orbit_eV": 2.41, "magnetic_order": "antiferromagnetic"}, "notes_on_the_results": {"notes": ["The gap with spin–orbit coupling is HSE06's, less the 0.03 eV that the coupling takes from the gap in r²SCAN+U+rVV10 on this structure."]}, "run_times": {"this_property": ["HSE06 single point with band energies (18 atoms, 18 k-points, bands at 5 k-points, spin-polarised): 3.8 min on 16 vCPUs (Intel Xeon)."]}}